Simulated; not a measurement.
{"material": "amorphous As₃₅Ge₁₃Se₅₂", "family": "infrared chalcogenide glasses", "design": {"base": "Se", "second": "As", "second_percent": 35, "third": "Ge", "third_percent": 13, "fourth": null, "fourth_percent": 0}, "nominal_atomic_percent": {"As": 35.0, "Ge": 13.0, "Se": 52.0}, "method": "One cell of this glass, which learned potentials quenched from the melt and DFT then relaxed. One cell's values scatter about the glass's. The melts were cooled under a load, which was chosen to bring six trial glasses near their measured densities. So fast a quench leaves more disorder than a real glass has, and the composition may really crystallise or unmix. VASP then calculated the cells in r²SCAN+rVV10 at one k-point, without spin. A cell counts as relaxed if no force is over 0.15 eV/Å. A learned potential proposes how the ions follow a strain or a field, and directions in which it slides are pinned. That can leave one cell's modulus a fifth too high. The moduli are Voigt's averages, an upper bound. Neighbours are counted within 0.4 Å of the sum of their covalent radii but not across four-membered rings, and their means are over the atoms. The mean bond length averages each kind of bond's median. The formation energy is from the elements' crystals and molecules, whose runs had their own cutoff and k-meshes, with no correction. The electrons' responses are plain r²SCAN's. The spectrum is of independent electrons on a finer mesh, with the empty bands raised by HSE06's shift. Tauc's line is fitted where α is 100,000 to 400,000 per cm. The index is at 1550 nm, from that spectrum alone. The index leaves out the defects' absorption, below the Tauc gap or under 0.25 eV in r²SCAN. A nearly gapless cell's index can be a fifth from the others'.", "check_against_measurements": {"summary": "Against measurements on chalcogenide films and glasses, this method's mean error, and its root-mean-square error in a change, were: density 3% low and 4% (32 cases, and 1 with no value); Young's modulus 14% low and 20% (32 cases); index 7% high and 11% (18 cases); dielectric constant κ 4% high and 24% (8 cases, and 2 with no value); Tauc gap 22% low and 29% (27 cases). Over amorphous materials of all sorts, they were 1% high and 2% for 50 bond lengths, and 1% high and 13% for 53 coordination numbers. Between like materials the Tauc gap did no better than predicting no change. There were too few cases to judge dielectric constant κ. No formation energy or thermal conductivity was compared.", "properties": {"density": {"bar": "met", "least_change_taken_as_resolved": "10%"}, "Young's modulus": {"bar": "missed, with an error in a change of 20%, against a bar of 13% and 44% for predicting no change", "least_change_taken_as_resolved": "22%"}, "refractive index": {"bar": "missed, with an error in a change of 11%, against a bar of 3.5% and 22% for predicting no change", "least_change_taken_as_resolved": "13%"}, "mean bond length": {"bar": "missed, with an error in a change of 2.7% among films, against a bar of 2% and 22% for predicting no change", "least_change_taken_as_resolved": "4%"}, "mean coordination number": {"bar": "missed, with an error in a change of 13% (15% among films), against a bar of 10% and 69% for predicting no change", "least_change_taken_as_resolved": "17%"}}, "failed": {"Tauc gap, between like materials": "an error in a change of 29%, against a bar of 9% and 24% for predicting no change"}}, "atoms_in_the_cell": {"As": 36, "Ge": 13, "Se": 53}, "density_g_per_cm3": 4.278, "youngs_modulus_gpa": 15.199, "mean_coordination": 2.627, "mean_bond_length_angstrom": 2.421, "formation_energy_ev_per_atom": -0.076, "bulk_modulus_gpa": 11.574, "shear_modulus_gpa": 5.932, "failures": [], "structure_from_the_learned_potential": {"cubic_cell_side_angstrom": 14.307, "positions_angstrom": {"As": [[9.401, 12.957, 7.01], [3.126, 13.288, 0.731], [8.568, 14.229, 13.597], [5.597, 12.864, 0.942], [10.852, 7.162, 6.626], [10.517, 1.509, 5.095], [8.204, 1.967, 6.055], [7.349, 8.334, 8.908], [11.993, 7.069, 3.71], [3.278, 10.745, 10.083], [0.161, 2.112, 7.379], [13.464, 0.049, 10.494], [5.097, 8.872, 8.006], [9.093, 12.922, 1.291], [11.88, 10.516, 6.028], [5.255, 8.158, 5.637], [4.307, 12.636, 8.902], [4.585, 7.184, 2.258], [6.795, 9.23, 0.935], [7.889, 4.124, 12.328], [0.93, 7.541, 5.562], [10.224, 10.775, 7.936], [11.684, 6.011, 0.193], [12.753, 10.12, 10.369], [11.538, 12.361, 13.18], [11.389, 2.635, 9.767], [11.219, 8.829, 11.843], [11.296, 3.85, 13.377], [11.613, 4.962, 2.445], [13.85, 4.07, 1.832], [0.059, 7.819, 3.234], [5.959, 13.397, 10.574], [13.377, 3.748, 10.732], [6.762, 0.348, 8.629], [2.974, 8.813, 4.787], [3.756, 11.209, 12.483]], "Ge": [[7.914, 3.08, 3.876], [1.859, 0.546, 5.242], [12.657, 6.899, 9.435], [3.615, 5.042, 9.758], [6.625, 6.998, 10.838], [4.249, 5.719, 13.107], [0.244, 11.175, 11.848], [9.464, 9.654, 3.838], [9.806, 5.024, 5.941], [3.15, 5.321, 6.806], [6.06, 11.137, 8.096], [4.69, 1.361, 2.978], [0.758, 11.423, 5.086]], "Se": [[5.803, 3.962, 13.521], [8.587, 11.782, 13.509], [6.284, 0.449, 13.967], [13.915, 13.213, 12.969], [5.985, 4.973, 9.768], [6.745, 6.836, 1.261], [1.593, 0.168, 7.571], [13.83, 4.996, 8.676], [7.276, 10.207, 3.126], [13.395, 12.289, 6.534], [3.109, 13.513, 12.642], [8.445, 6.493, 12.297], [1.777, 10.008, 13.207], [3.087, 5.923, 0.855], [14.085, 5.852, 0.228], [12.353, 1.078, 8.135], [8.476, 5.385, 4.016], [10.648, 8.396, 2.226], [9.601, 1.724, 2.863], [3.039, 1.332, 1.266], [8.957, 8.492, 5.904], [1.743, 13.081, 3.702], [2.703, 6.886, 8.556], [11.654, 3.618, 5.503], [2.481, 4.771, 11.791], [2.461, 10.462, 6.456], [13.666, 8.875, 8.506], [10.322, 6.863, 9.02], [9.087, 3.552, 0.056], [5.821, 13.615, 3.199], [5.854, 1.488, 10.521], [12.216, 10.049, 13.684], [5.262, 5.779, 5.835], [10.559, 11.687, 4.363], [14.13, 10.212, 3.232], [3.305, 3.346, 8.128], [11.461, 11.977, 9.66], [4.846, 7.831, 12.175], [5.976, 3.295, 2.537], [12.889, 7.096, 11.794], [9.104, 14.268, 9.067], [1.234, 11.964, 9.845], [14.221, 1.854, 4.966], [7.244, 12.175, 6.296], [12.759, 2.469, 0.385], [7.474, 10.509, 9.958], [1.41, 5.218, 5.198], [4.436, 9.448, 1.374], [0.663, 1.93, 10.686], [8.495, 3.794, 7.506], [11.494, 0.965, 11.515], [11.509, 13.099, 1.116], [3.845, 1.827, 5.141]]}}, "structure_relaxed_by_dft": {"cubic_cell_side_angstrom": 14.483, "positions_angstrom": {"As": [[9.624, 12.999, 7.289], [3.303, 13.472, 0.83], [8.671, 0.133, 13.815], [5.793, 13.184, 1.022], [10.901, 7.076, 6.678], [10.632, 1.508, 5.002], [8.325, 1.861, 6.014], [7.4, 8.458, 8.917], [12.224, 7.127, 3.769], [3.23, 11.128, 10.289], [0.043, 1.986, 7.576], [13.666, 14.457, 11.02], [5.098, 9.004, 8.134], [9.05, 13.025, 1.151], [12.054, 10.514, 6.207], [5.313, 8.263, 5.753], [4.368, 12.87, 8.965], [4.692, 7.497, 2.17], [7.203, 9.36, 1.046], [7.918, 4.34, 12.548], [1.073, 7.533, 5.514], [10.504, 10.818, 8.2], [11.864, 6.186, 0.155], [13.428, 10.192, 10.237], [11.658, 12.486, 13.331], [11.482, 2.475, 9.898], [11.568, 9.13, 11.517], [11.304, 4.048, 13.52], [11.674, 5.107, 2.398], [13.86, 4.086, 1.807], [0.142, 7.89, 3.223], [6.024, 13.61, 10.629], [13.452, 3.667, 10.843], [6.998, 0.365, 8.747], [3.087, 8.884, 4.759], [3.934, 11.555, 12.65]], "Ge": [[7.94, 3.056, 3.888], [1.785, 0.474, 5.366], [12.694, 6.777, 9.455], [3.632, 5.154, 9.818], [6.686, 7.116, 10.852], [4.294, 5.966, 13.163], [0.235, 11.37, 12.202], [9.687, 9.747, 3.985], [9.837, 4.979, 5.961], [3.193, 5.331, 6.833], [6.102, 11.28, 8.22], [4.674, 1.36, 3.159], [0.749, 11.478, 5.174]], "Se": [[5.836, 4.266, 13.802], [8.625, 12.218, 13.403], [6.373, 0.64, 14.243], [14.019, 13.535, 13.368], [6.014, 5.037, 9.916], [6.867, 6.979, 1.289], [1.538, 0.067, 7.686], [13.939, 4.869, 8.789], [7.504, 10.329, 3.263], [13.629, 12.23, 6.764], [3.181, 13.834, 12.943], [8.522, 6.673, 12.32], [2.031, 10.34, 13.458], [3.132, 6.352, 0.716], [14.252, 5.873, 0.232], [12.402, 0.963, 8.237], [8.487, 5.362, 4.054], [10.898, 8.527, 2.338], [9.611, 1.711, 2.82], [3.028, 1.31, 1.445], [9.069, 8.544, 5.994], [1.741, 13.171, 3.822], [2.642, 6.915, 8.538], [11.722, 3.63, 5.4], [2.517, 4.986, 11.885], [2.45, 10.445, 6.488], [13.526, 8.587, 8.223], [10.347, 6.623, 9.019], [9.132, 3.949, 0.131], [5.897, 13.84, 3.327], [6.039, 1.518, 10.627], [12.051, 10.108, 13.7], [5.333, 5.878, 5.935], [10.733, 11.779, 4.553], [14.305, 10.288, 3.314], [3.334, 3.393, 8.235], [11.887, 12.039, 9.784], [4.933, 8.033, 12.178], [5.907, 3.331, 2.713], [12.947, 7.135, 11.785], [9.271, 14.258, 9.365], [1.28, 12.493, 10.268], [14.328, 1.792, 5.125], [7.433, 12.332, 6.512], [12.74, 2.568, 0.291], [7.507, 10.584, 10.07], [1.566, 5.2, 5.105], [4.827, 9.751, 1.246], [0.646, 1.915, 10.823], [8.615, 3.638, 7.518], [11.618, 0.987, 11.789], [11.497, 12.988, 1.157], [3.807, 1.732, 5.328]]}}, "run_times": ["melt and quench on a learned NEP in LAMMPS, and an anneal on PET-MAD-S 1.6, 6 runs (98 to 102 atoms): 989 to 1,809 s each on 4 vCPUs (AMD EPYC).", "r²SCAN+rVV10 relaxation in VASP, 6 runs (98 to 102 atoms): 488 to 1,731 s each on 16 vCPUs (AMD EPYC, Intel Xeon).", "r²SCAN response to a field in VASP, 4 runs (98 to 102 atoms): 1,156 to 3,059 s each on 16 vCPUs (AMD EPYC, Intel Xeon).", "r²SCAN+rVV10 force constants in VASP, 4 runs (98 to 102 atoms): 624 to 737 s each on 16 vCPUs (AMD EPYC).", "r²SCAN+rVV10 elastic constants in VASP, 6 runs (98 to 102 atoms): 666 to 1,171 s each on 16 vCPUs (AMD EPYC, Intel Xeon).", "HSE06 levels in VASP, 4 runs (98 to 102 atoms): 275 to 319 s each on 16 vCPUs (AMD EPYC).", "r²SCAN optical spectrum in VASP, 4 runs (98 to 102 atoms): 355 to 596 s each on 16 vCPUs (AMD EPYC, Intel Xeon)."]}